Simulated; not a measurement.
{"formula": "CaLaPd8B2", "space_group": "P6/mmm", "property": "electric field gradients and quadrupole couplings", "method": {"name": "r²SCAN", "program": "our DFT code", "known_error": "In our tests on 74 crystals, 83 quadrupole couplings of various elements lay typically 10% from the measured ones, and within 25% four times in five, though small ones can be far off."}, "notes": ["The gradients are for atoms at rest. Vzz is the tensor's principal value of largest size. A coupling is the size of eQVzz/h, for the isotope's tabulated quadrupole moment Q (Stone, IAEA, INDC(NDS)-0833, 2021). A site's number counts its element's sites in the structure's order."], "caution": "Some of these results are doubtful; see the notes after them.", "values": {"sites": {"Ca": {"Vzz_1e21_V_per_m2": 2.75, "asymmetry": 0.0, "isotope": "43Ca", "quadrupole_coupling_size_MHz": 2.71, "highest_NQR_line_MHz": 0.581}, "La": {"Vzz_1e21_V_per_m2": 11.7, "asymmetry": 0.0, "isotope": "139La", "quadrupole_coupling_size_MHz": 58.2, "highest_NQR_line_MHz": 12.5}, "Pd1": {"Vzz_1e21_V_per_m2": -9.19, "asymmetry": 0.0, "isotope": "105Pd", "quadrupole_coupling_size_MHz": 147, "highest_NQR_line_MHz": 44.0}, "Pd2": {"Vzz_1e21_V_per_m2": -11.2, "asymmetry": 0.5, "isotope": "105Pd", "quadrupole_coupling_size_MHz": 178, "highest_NQR_line_MHz": 51.1}, "B": {"Vzz_1e21_V_per_m2": -0.64, "asymmetry": 0.0, "Vzz_axis": "along c", "isotope": "11B", "quadrupole_coupling_size_MHz": 0.627, "highest_NQR_line_MHz": 0.314}}}, "structure": {"cell": {"a": 5.452, "c": 7.55}, "sites": [["Ca", "1a", 0, 0, 0], ["La", "1b", 0, 0, 0.5], ["Pd", "2d", "1/3", "2/3", 0.5], ["Pd", "6i", 0.5, 0, 0.1943], ["B", "2c", "1/3", "2/3", 0]], "relaxed_in": "r²SCAN", "starting_structure": "a calculated one from the Open Quantum Materials Database"}, "ground_state": {"method": "r²SCAN", "program": "our DFT code", "energy_above_hull_meV_per_atom": 0, "magnetic_order": "none"}, "notes_on_the_results": {"notes": ["By Löwdin's projections, B's p orbital along the axis of Vzz holds 0.93 electrons, and the two across it 0.79 each on average. These counts move charge from anions to cations, so they compare only between sites with like neighbours, and to about 0.03 electron. In our tests an imbalance of under 0.2 electron followed the gradient poorly.", "The gradient at Pd1 and Pd2 is what is left of large parts that cancel. In our repeats of gradients over 0.3 × 10²¹ V/m² that passed our other checks, our DFT code's and VASP's sizes differed by over a quarter at 3 of 36 sites of Pd and 12 of 55 of Pt.", "At Ca, La, Pd1 and Pd2, a coarser mesh of k-points may change the gradient by up to a quarter, or by 0.04 × 10²¹ V/m² where it is small."]}, "run_times": {"this_property": ["Our DFT code, r²SCAN single point with electric field gradients (12 atoms, 1,296 k-points): 10 s on 16 vCPUs (AMD EPYC).", "Our DFT code, r²SCAN single point with electric field gradients (12 atoms, 567 k-points): 18 s on 4 vCPUs (AMD EPYC).", "Our DFT code, r²SCAN single point (12 atoms, 567 k-points): 30 s on 4 vCPUs (AMD EPYC).", "Together these used 5.9 vCPU-minutes."]}}